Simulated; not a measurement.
{"formula": "Ac(CN2)F", "space_group": "P2_1/m", "property": "orbital make-up of the electronic states", "method": {"name": "r²SCAN, with Löwdin's projections of the states", "program": "our DFT code", "known_error": "In our tests on 61 crystals, our DFT code and VASP agreed within 0.05 eV on a centre and 1 point on a share nine times in ten, but another choice of orbitals often changes a share by 10 to 60% of itself, and typically moves a centre by 0.1 eV, or by 0.3 for an early metal's d and 0.7 for a metal's p."}, "notes": ["Our DFT code projects the states on free atoms' orbitals, made orthogonal by Löwdin's method, and our own script averages over energy, so counts and shares are approximate.", "A shell's centre is the mean energy of the middle 80% of its filled states, over all its element's atoms, and its marks are the means around their 10% and 90% points. Its count includes its share of the bonds, so a formally empty shell has one too.", "What a shell has below the lowest energy that is counted, as in the 2s bands of N, O and F, is left out, so its count can be short.", "Energies are from the valence-band top, and states are counted down to −12 eV. A shell may have gaps between its marks, so its centre is a mean and needn't be a level. Weight in a distant band can pull a mark far out, and the centre too.", "The shares of the highest filled and the lowest empty state are means over any states that are degenerate with them. Those within 0.3 eV can differ, since a flatter band nearby can outweigh that state.", "The rest of the states lies in shells that aren't named, such as most elements' outer s, or in no orbital, as between the atoms. Most metals' empty p shells aren't projected on, so their neighbours' counts and shares take in part of that weight.", "The d shell of Ac is wide enough to take in part of the neighbours' states, so its weight in the filled states can be too high.", "The f shell of Ac is empty in the free atom, so its count is mixed in from other states, and its weight in the filled states depends much on the projection.", "r²SCAN puts the empty f levels of Ac too low, so their share of the lowest empty states can be too high.", "The values leave out spin–orbit coupling.", "The remaining notes are on the crystal's structure and ground state.", "The gap in r²SCAN is typically 20 to 30% too narrow, by our tests."], "values": {"filled_shells": {"Ac 6d": {"electrons_per_atom": 1.0, "centre_eV": -4.01, "lower_mark_eV": -5.9, "upper_mark_eV": -0.8}, "Ac 5f": {"electrons_per_atom": 0.4, "centre_eV": -3.59, "lower_mark_eV": -5.6, "upper_mark_eV": -0.6}, "C 2p": {"electrons_per_atom": 1.9, "centre_eV": -4.59, "lower_mark_eV": -5.5, "upper_mark_eV": -3.5}, "N 2p": {"electrons_per_atom": 3.8, "centre_eV": -2.92, "lower_mark_eV": -5.6, "upper_mark_eV": -0.5}, "F 2p": {"electrons_per_atom": 5.4, "centre_eV": -4.21, "lower_mark_eV": -5.4, "upper_mark_eV": -3.4}}, "shares_within_0.3_eV_of_the_valence_band_top_percent": {"N 2p": 90, "Ac 5f": 3, "Ac 6d": 2, "F 2p": 2, "the rest": 3}, "shares_within_0.3_eV_of_the_conduction_band_bottom_percent": {"Ac 6d": 59, "C 2p": 21, "N 2p": 9, "Ac 5f": 8, "F 2p": 1, "the rest": 4}, "shares_of_the_highest_filled_state_percent": {"N 2p": 92, "Ac 5f": 3, "F 2p": 2, "the rest": 3}, "shares_of_the_lowest_empty_state_percent": {"Ac 6d": 62, "C 2p": 20, "N 2p": 8, "Ac 5f": 6, "the rest": 4}}, "structure": {"cell": {"a": 5.453, "b": 4.159, "c": 6.683, "beta": 104.74}, "sites": [["Ac", "2e", 0.1883, 0.25, 0.2978], ["C", "2e", 0.3336, 0.25, 0.8151], ["N", "2e", 0.1514, 0.25, 0.8919], ["N", "2e", 0.5066, 0.25, 0.7283], ["F", "2e", 0.8346, 0.25, 0.4735]], "relaxed_in": "r²SCAN", "starting_structure": "a calculated one from the Alexandria database"}, "ground_state": {"method": "r²SCAN", "program": "our DFT code", "energy_above_hull_meV_per_atom": 7, "magnetic_order": "none"}, "notes_on_the_results": {"notes": ["The remaining notes are on the crystal's structure and ground state.", "The crystal lies 7 meV per atom above another structure of this formula, one built by analogy with a form of LaCN₂F, in space group Cmcm."]}, "run_times": {"this_property": ["Our DFT code, r²SCAN single point with density of states (10 atoms, 120 k-points, 1,287-point k-mesh for the density of states): 31 s on 16 vCPUs (Intel Xeon)."]}}